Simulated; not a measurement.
{"formula": "As2Se5", "space_group": "Fdd2", "property": "Raman spectrum", "method": {"name": "harmonic modes at Γ, from force constants by displacements in r²SCAN+rVV10, and Born charges and Raman tensors by perturbation theory in r²SCAN, with Placzek's formula for a powder's areas at 532 nm and 300 K, off resonance", "program": "The DFT code, with our own scripts for the modes, their symmetries and their areas", "known_error": "In our tests on 40 insulators, half of 110 measured Raman lines were met within 1.4%, and nine in ten within 7%; the line of largest area was the one that is measured strongest in 8 of 10 crystals (whose spectra we took from memory), and no efficiency was set against a measured one."}, "notes": ["Strongest means of largest area. Widths aren't calculated, and a narrow line may stand taller.", "Only a few kinds of bond are examined in naming a mode's motion, so it may also stretch others.", "Polar modes are given at their transverse frequencies, with only the Raman area that is scattered within about 15 cm⁻¹ of those. Their longitudinal and oblique waves scatter at other frequencies, and are left out of the lines, the total and the shares.", "Stability away from Γ wasn't calculated.", "The remaining notes are on the crystal's structure and ground state.", "The gap in r²SCAN+rVV10 is typically 20 to 30% too narrow, by our tests."], "caution": "Some of these results are doubtful; see the notes after them.", "structure": {"cell": {"a": 11.791, "b": 21.686, "c": 6.703}, "sites": [["As", "16b", 0.1293, 0.1135, 0], ["Se", "8a", 0, 0, 0.2806], ["Se", "16b", 0.0682, 0.1075, 0.6579], ["Se", "16b", 0.0903, 0.2555, 0.3228]], "relaxed_in": "r²SCAN+rVV10", "starting_structure": "a calculated one from the Open Quantum Materials Database"}, "values": {"lines_allowed_by_symmetry": 39, "strongest_line_cm-1": 266, "strongest_line_percent_of_area": 25, "strongest_line_efficiency_1e-9_per_cm_per_sr": 3700, "total_efficiency_1e-9_per_cm_per_sr": 15000, "lines": [{"frequency_cm-1": 27, "symmetry": "B1", "area_percent_of_strongest": null, "kinetic_energy_and_motion": "Se 77%, As 23%"}, {"frequency_cm-1": 29, "symmetry": "B2", "area_percent_of_strongest": null, "kinetic_energy_and_motion": "Se 97%"}, {"frequency_cm-1": 33, "symmetry": "A1", "area_percent_of_strongest": null, "kinetic_energy_and_motion": "Se 60%, As 40%"}, {"frequency_cm-1": 37, "symmetry": "A2", "area_percent_of_strongest": null, "kinetic_energy_and_motion": "Se 92%"}, {"frequency_cm-1": 39, "symmetry": "B1", "area_percent_of_strongest": null, "kinetic_energy_and_motion": "Se 81%, As 19%"}, {"frequency_cm-1": 42, "symmetry": "B2", "area_percent_of_strongest": null, "kinetic_energy_and_motion": "Se 94%"}, {"frequency_cm-1": 48, "symmetry": "B1", "area_percent_of_strongest": null, "kinetic_energy_and_motion": "Se 89%"}, {"frequency_cm-1": 49, "symmetry": "A2", "area_percent_of_strongest": null, "kinetic_energy_and_motion": "Se 73%, As 27%"}, {"frequency_cm-1": 50, "symmetry": "A1", "area_percent_of_strongest": 2, "kinetic_energy_and_motion": "Se 68%, As 32%"}, {"frequency_cm-1": 72, "symmetry": "A1", "area_percent_of_strongest": 37, "kinetic_energy_and_motion": "Se 89%"}, {"frequency_cm-1": 72, "symmetry": "A2", "area_percent_of_strongest": "<1", "kinetic_energy_and_motion": "Se 81%, As 19%"}, {"frequency_cm-1": 73, "symmetry": "B1", "area_percent_of_strongest": "<1", "kinetic_energy_and_motion": "Se 67%, As 33%"}, {"frequency_cm-1": 75, "symmetry": "B2", "area_percent_of_strongest": 1, "kinetic_energy_and_motion": "Se 81%, As 19%"}, {"frequency_cm-1": 79, "symmetry": "B2", "area_percent_of_strongest": 48, "kinetic_energy_and_motion": "Se 83%, As 17%"}, {"frequency_cm-1": 90, "symmetry": "A1", "area_percent_of_strongest": 57, "kinetic_energy_and_motion": "Se 76%, As 24%"}, {"frequency_cm-1": 93, "symmetry": "A2", "area_percent_of_strongest": 2, "kinetic_energy_and_motion": "Se 60%, As 40%"}, {"frequency_cm-1": 94, "symmetry": "B1", "area_percent_of_strongest": 7, "kinetic_energy_and_motion": "Se 84%, As 16%"}, {"frequency_cm-1": 97, "symmetry": "B2", "area_percent_of_strongest": 12, "kinetic_energy_and_motion": "Se 60%, As 40%"}, {"frequency_cm-1": 100, "symmetry": "B1", "area_percent_of_strongest": "<1", "kinetic_energy_and_motion": "Se 86%"}, {"frequency_cm-1": 115, "symmetry": "A2", "area_percent_of_strongest": "<1", "kinetic_energy_and_motion": "Se 64%, As 36%"}, {"frequency_cm-1": 122, "symmetry": "A2", "area_percent_of_strongest": "<1", "kinetic_energy_and_motion": "Se 86%"}, {"frequency_cm-1": 125, "symmetry": "B2", "area_percent_of_strongest": 21, "kinetic_energy_and_motion": "Se 69%, As 31%"}, {"frequency_cm-1": 125, "symmetry": "A1", "area_percent_of_strongest": 4, "kinetic_energy_and_motion": "Se 93%"}, {"frequency_cm-1": 221, "symmetry": "B2", "area_percent_of_strongest": 1, "kinetic_energy_and_motion": "Se 64%, As 36%; stretches As–Se"}, {"frequency_cm-1": 226, "symmetry": "B1", "area_percent_of_strongest": 3, "kinetic_energy_and_motion": "As 51%, Se 49%; stretches As–Se"}, {"frequency_cm-1": 227, "symmetry": "A1", "area_percent_of_strongest": 10, "kinetic_energy_and_motion": "As 52%, Se 48%; stretches As–Se"}, {"frequency_cm-1": 232, "symmetry": "B1", "area_percent_of_strongest": 5, "kinetic_energy_and_motion": "Se 70%, As 30%; stretches As–Se and Se–Se"}, {"frequency_cm-1": 240, "symmetry": "A2", "area_percent_of_strongest": 5, "kinetic_energy_and_motion": "Se 53%, As 47%; stretches As–Se"}, {"frequency_cm-1": 243, "symmetry": "A1", "area_percent_of_strongest": 17, "kinetic_energy_and_motion": "Se 51%, As 49%; stretches As–Se"}, {"frequency_cm-1": 250, "symmetry": "B2", "area_percent_of_strongest": 4, "kinetic_energy_and_motion": "Se 59%, As 41%; stretches As–Se"}, {"frequency_cm-1": 253, "symmetry": "A2", "area_percent_of_strongest": "<1", "kinetic_energy_and_motion": "Se 61%, As 39%; stretches As–Se"}, {"frequency_cm-1": 264, "symmetry": "A2", "area_percent_of_strongest": "<1", "kinetic_energy_and_motion": "As 56%, Se 44%; stretches As–Se"}, {"frequency_cm-1": 264, "symmetry": "B2", "area_percent_of_strongest": 8, "kinetic_energy_and_motion": "As 56%, Se 44%; stretches As–Se"}, {"frequency_cm-1": 266, "symmetry": "A1", "area_percent_of_strongest": 100, "kinetic_energy_and_motion": "Se 95%; stretches Se–Se"}, {"frequency_cm-1": 269, "symmetry": "A2", "area_percent_of_strongest": 4, "kinetic_energy_and_motion": "Se 85%; stretches Se–Se"}, {"frequency_cm-1": 270, "symmetry": "B1", "area_percent_of_strongest": "<1", "kinetic_energy_and_motion": "Se 77%, As 23%; stretches Se–Se and As–Se"}, {"frequency_cm-1": 270, "symmetry": "B2", "area_percent_of_strongest": "<1", "kinetic_energy_and_motion": "Se 75%, As 25%; stretches Se–Se and As–Se"}, {"frequency_cm-1": 297, "symmetry": "B1", "area_percent_of_strongest": 4, "kinetic_energy_and_motion": "As 52%, Se 48%; stretches As–Se"}, {"frequency_cm-1": 299, "symmetry": "A1", "area_percent_of_strongest": 47, "kinetic_energy_and_motion": "As 52%, Se 48%; stretches As–Se"}], "optical_modes_by_where_symmetry_allows_them": {"Raman": "10A2", "Raman and infrared": "9A1 + 10B1 + 10B2"}, "mean_electronic_permittivity": 6.38}, "ground_state": {"method": "r²SCAN+rVV10", "program": "dft", "energy_above_hull_meV_per_atom": 56, "magnetic_order": "none"}, "notes_on_the_results": {"notes": ["Its lines under 50 cm⁻¹ aren't counted among the strongest, in the shares or in the efficiencies. They lie close to the laser's own line, and their areas go nearly as the inverse square of an unsure frequency. As calculated, and in percent of the strongest line above 50 cm⁻¹, those areas are 149 at 27, 5 at 29, 66 at 33, 16 at 37, 32 at 39, 2 at 42, 15 at 48 and 33 at 49 cm⁻¹.", "In the vibration at 266 cm⁻¹, with the largest move of an atom taken as 0.1 Å, the first-order changes of length include +0.14 Å for Se–Se (2.35 Å long) and 0.00 to +0.04 Å for As–Se (2.39 to 2.42 Å long, and changing most at 2.42).", "For the three strongest lines above 50 cm⁻¹, the sites with at least 15% of the kinetic energy are: Se3 (55%) and Se1 (40%) in the A1 line at 266 cm⁻¹; Se3 (32%), As (24%), Se1 (23%) and Se2 (21%) in the A1 line at 90 cm⁻¹; Se2 (51%), Se3 (17%), As (17%) and Se1 (15%) in the B2 line at 79 cm⁻¹. An element's sites are numbered in the structure's order.", "With a least direct gap of only 1.88 eV in r²SCAN+rVV10, the Raman strengths are rough, and in our test a gap of 1.2 eV gave ZnO the wrong strongest line. They grow fast as a gap narrows, so any error in the gap shows in them, and a laser of 2.33 eV that is near the real gap, or above it, gives other strengths, by resonance.", "The remaining notes are on the crystal's structure and ground state.", "Another structure of this formula, one built by analogy with a form of P₂Se₅, in space group P2_1/c, made of separate As₂Se₅ molecules, lies 9 meV per atom below the crystal."]}, "run_times": {"this_property": ["r²SCAN+rVV10 finite-difference Γ-point phonons with their ground state (14 atoms, 48 k-points): 2.8 min on 16 vCPUs (AMD EPYC).", "r²SCAN DFPT permittivity and Born charges with their ground state (14 atoms, 48 k-points, further k-points of its own for the field's response): 3.4 min on 4 vCPUs (Intel Xeon).", "r²SCAN DFPT Raman tensors and χ⁽²⁾ with their ground state (14 atoms, 24 k-points, 72-point k-mesh for the density and further k-points of its own for the field's response): 4.2 min on 16 vCPUs (Intel Xeon).", "Together these used 2.1 vCPU-hours."]}}